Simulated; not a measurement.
{"formula": "Hf3GeC2", "space_group": "P6_3/mmc", "property": "optical response and colour of a metal", "method": {"name": "r²SCAN", "program": "dft", "known_error": "In our tests on 21 metals, its reflectance near 633 nm missed the measured one by 4 percentage points in the median, but by 19 to 28 in copper, TiN and AuAl₂, and in an earlier test by 38 in VN."}, "notes": ["The spectrum is that of independent particles, without local fields or spin–orbit coupling. The free electrons' damping isn't calculated, but taken as 0.1 eV. The transitions between bands are smeared by 0.1 eV, and their lifetimes, which would smooth peaks and dips, are left out.", "A reflectance is a flat surface's at normal incidence, and the colour is that of its mirror reflection in daylight. They and ε are means over polarisations. The film is free-standing and has that mean ε, and the sunlight is AM1.5G. The sphere is far smaller than the wavelength, and a value for a range is a mean over photon energy.", "The lowest plasmon is taken as the first energy at which ε₁ rises through zero with an ε₂ under 2, or under 5 if that zero is sharp. The strongest peak of energy loss can lie far higher. Over 8 eV ε₁ often grazes zero, so the plasmon can be many eV wide, and another zero could have counted. Its energy hasn't been tested against measurement."], "structure": {"cell": {"a": 3.307, "c": 18.679}, "sites": [["Hf", "2a", 0, 0, 0], ["Hf", "4f", "1/3", "2/3", 0.1366], ["Ge", "2b", 0, 0, 0.25], ["C", "4f", "1/3", "2/3", 0.5736]], "relaxed_in": "r²SCAN", "starting_structure": "a calculated one, made by putting other elements into a structure from the Materials Project or the Crystallography Open Database and relaxing it with the learned potential PET-OMat"}, "values": {"unscreened_plasma_energy_of_free_electrons_eV": 4.88, "least_unscreened_plasma_energy_over_polarisations_eV": 4.29, "polarisation_of_plasmon_and_onset": "across c", "lowest_plasmon_eV": 20.17, "interband_onset_eV": null, "reflectance_percent": {"450 nm": 49, "550 nm": 54, "633 nm": 54, "650 nm": 54}, "permittivity_at_633_nm": {"ε1": 2.3, "ε2": 21}, "interband_ε2": {"0.5 eV": 24, "0.75 eV": 18, "1 eV": 19, "1.25 eV": 19, "1.5 eV": 21, "2 eV": 21, "3 eV": 12, "5 eV": 8.9}, "colour_CIELAB": {"L*": 78, "a*": -1, "b*": 5, "C*": 5}, "sunlight_absorbed_by_an_opaque_piece_percent": 46, "daylight_through_a_10_nm_film_percent": 24, "width_of_hyperbolic_range_eV": 0.0, "absorption_of_a_small_sphere_in_water_um2_per_um3": {"400 to 700 nm": 16, "700 to 1350 nm": 5.7}, "mean_interband_ε2_from_800_to_2500_nm": 20}, "ground_state": {"method": "r²SCAN", "program": "dft", "energy_above_hull_meV_per_atom": 0, "magnetic_order": "none"}, "notes_on_the_results": {"notes": ["The free electrons' plasma energy is 4.88 eV (5.1 across c and 4.3 along c). The plasmon is given for light polarised across c, where the crystal conducts best. That polarisation's ε₁ first rises through zero at 1.15 eV, but with an ε₂ of 25 that is too damped to count as a plasmon. The lowest zero that is sharp, or has little loss, is the plasmon at 20.17 eV.", "Up to 8 eV, the mean ε₂ of the transitions between bands has a local peak of 22 at 1.7 eV. For light polarised across c, the ε₂ of the transitions between bands is already over 1 at 0.3 eV, the lowest energy that is looked at, so no onset is given. A clear window, in which it stays under 1 just above the plasmon, is looked for only where the plasmon lies under 5 eV.", "At 633 nm, by axis, ε is −2.3 + 23i across c and 12 + 18i along c. Depending on the polarisation, it reflects 58% across c and 47% along c, a contrast of 11 points.", "The absorption of a small sphere of it in water has no strong, clear peak between 0.5 and 5 eV, but rises to 44 μm² per μm³ by 5 eV. The sphere's plasmon needs ε₁ near −3.5 and a small ε₂.", "From 1.77 eV to 3.03 eV, ε₁ is negative for one polarisation and positive for another, and that is the widest of several such stretches. But to count as hyperbolic it has to be larger in size than ε₂ in both, and no such range is 0.05 eV wide. Within that stretch it comes nearest at 2.28 eV, where ε is −4.5 + 17i across c and 6.7 + 18i along c."]}, "run_times": {"this_property": ["r²SCAN single point with independent-particle optics (12 atoms, 507 k-points, 186 bands, k·p interpolation between the k-points): 2.2 min on 4 vCPUs (AMD EPYC)."]}}